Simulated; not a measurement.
{"formula": "ZrTiAsP", "space_group": "P-6m2", "property": "orbital make-up of the electronic states", "method": {"name": "r²SCAN, with Löwdin's projections of the states", "program": "our DFT code", "known_error": "In our tests on 61 crystals, our DFT code and VASP agreed within 0.05 eV on a centre and 1 point on a share nine times in ten, but another choice of orbitals often changes a share by 10 to 60% of itself, and typically moves a centre by 0.1 eV, or by 0.3 for an early metal's d and 0.7 for a metal's p."}, "notes": ["Our DFT code projects the states on free atoms' orbitals, made orthogonal by Löwdin's method, and our own script averages over energy, so counts and shares are approximate.", "A shell's centre is the mean energy of the middle 80% of its filled states, over all its element's atoms, and its marks are the means around their 10% and 90% points. Its count includes its share of the bonds, so a formally empty shell has one too.", "Energies are from the Fermi level, and states are counted down to −17 eV. A shell may have gaps between its marks, so its centre is a mean and needn't be a level. Weight in a distant band can pull a mark far out, and the centre too.", "Densities of states are of both spins, and are converged to about 5%, except beside narrow peaks and in dips. Those at the Fermi level are averaged over about 0.1 eV, so beside a steep edge they take in its tail.", "The rest of the states lies in shells that aren't named, such as most elements' outer s, or in no orbital, as between the atoms. Most metals' empty p shells aren't projected on, so their neighbours' counts and shares take in part of that weight."], "values": {"filled_shells": {"Zr 4d": {"electrons_per_atom": 3.1, "centre_eV": -3.06, "lower_mark_eV": null, "upper_mark_eV": -0.5}, "Ti 3d": {"electrons_per_atom": 2.9, "centre_eV": -2.52, "lower_mark_eV": -6.5, "upper_mark_eV": -0.4}, "As 4s": {"electrons_per_atom": 1.6, "centre_eV": -11.25, "lower_mark_eV": -12.1, "upper_mark_eV": -9.8}, "As 4p": {"electrons_per_atom": 3.8, "centre_eV": -3.27, "lower_mark_eV": -5.2, "upper_mark_eV": -1.7}, "P 3p": {"electrons_per_atom": 3.8, "centre_eV": -4.12, "lower_mark_eV": -5.6, "upper_mark_eV": -2.7}}, "states_at_the_fermi_level_per_eV_per_atom": 0.33, "mean_states_per_eV_per_atom_in_ranges_from_the_fermi_level": {"−1.5 to 0 eV": 0.37, "−0.3 to 0 eV": 0.32, "0 to 0.3 eV": 0.32, "0 to 1.5 eV": 0.72}, "shares_at_the_fermi_level_percent": {"Ti 3d": 55, "Zr 4d": 34, "As 4p": 3, "P 3p": 2, "the rest": 5}, "states_at_the_fermi_level_per_eV_per_atom_of_its_element": {"Zr 4d": 0.46, "Ti 3d": 0.74, "As 4s": 0.004, "As 4p": 0.042, "P 3p": 0.029}}, "structure": {"cell": {"a": 3.661, "c": 12.297}, "sites": [["Zr", "2g", 0, 0, 0.3551], ["Ti", "2h", "1/3", "2/3", 0.1317], ["As", "1a", 0, 0, 0], ["As", "1d", "1/3", "2/3", 0.5], ["P", "2i", "2/3", "1/3", 0.2338]], "relaxed_in": "r²SCAN", "starting_structure": "a calculated one from the Open Quantum Materials Database"}, "ground_state": {"method": "r²SCAN", "program": "our DFT code", "energy_above_hull_meV_per_atom": 14, "magnetic_order": "none"}, "notes_on_the_results": {"notes": ["Part of Zr 4d lies far down, among the s bands, which pull its lower mark down to −8.2 eV, so that isn't given as a value.", "Within 1.5 eV of the Fermi level the density of states, per eV and atom and averaged over about 0.1 eV, is highest (1.44) at the upper end of that range. Within 1.5 eV of the Fermi level it is lowest (0.25) at the lower end of that range."]}, "run_times": {"this_property": ["Our DFT code, r²SCAN single point with density of states (8 atoms, 363 k-points, 2,646-point k-mesh for the density of states): 57 s on 4 vCPUs (AMD EPYC)."]}}